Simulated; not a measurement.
{"formula": "Lu2Pd2Pb", "space_group": "P4/mbm", "property": "optical response and colour of a metal", "method": {"name": "r²SCAN", "program": "dft", "known_error": "In our tests on 21 metals, its reflectance near 633 nm missed the measured one by 4 percentage points in the median, but by 19 to 28 in copper, TiN and AuAl₂, and in an earlier test by 38 in VN."}, "notes": ["The spectrum is that of independent particles, without local fields or spin–orbit coupling. The free electrons' damping isn't calculated, but taken as 0.1 eV. The transitions between bands are smeared by 0.1 eV, and their lifetimes, which would smooth peaks and dips, are left out.", "A reflectance is a flat surface's at normal incidence, and the colour is that of its mirror reflection in daylight. They and ε are means over polarisations. The film is free-standing and has that mean ε, and the sunlight is AM1.5G. The sphere is far smaller than the wavelength, and a value for a range is a mean over photon energy.", "The lowest plasmon is taken as the first energy at which ε₁ rises through zero with an ε₂ under 2, or under 5 if that zero is sharp. The strongest peak of energy loss can lie far higher. Over 8 eV ε₁ often grazes zero, so the plasmon can be many eV wide, and another zero could have counted. Its energy hasn't been tested against measurement."], "structure": {"cell": {"a": 7.763, "c": 3.531}, "sites": [["Lu", "4g", 0.169, 0.669, 0], ["Pd", "4h", 0.3736, 0.8736, 0.5], ["Pb", "2b", 0, 0, 0.5]], "relaxed_in": "r²SCAN", "starting_structure": "a measured one from the Crystallography Open Database"}, "values": {"unscreened_plasma_energy_of_free_electrons_eV": 4.75, "least_unscreened_plasma_energy_over_polarisations_eV": 3.93, "polarisation_of_plasmon_and_onset": "along c", "lowest_plasmon_eV": 13.46, "interband_onset_eV": null, "reflectance_percent": {"450 nm": 55, "550 nm": 56, "633 nm": 55, "650 nm": 56}, "permittivity_at_633_nm": {"ε1": -2.2, "ε2": 19}, "interband_ε2": {"0.5 eV": 48, "0.75 eV": 43, "1 eV": 41, "1.25 eV": 28, "1.5 eV": 19, "2 eV": 19, "3 eV": 12, "5 eV": 6.3}, "plasmonic_quality_−ε1/ε2_at_633_nm": 0.12, "colour_CIELAB": {"L*": 79, "a*": 1, "b*": 1, "C*": 1}, "sunlight_absorbed_by_an_opaque_piece_percent": 39, "daylight_through_a_10_nm_film_percent": 25, "width_of_hyperbolic_range_eV": 0.0, "absorption_of_a_small_sphere_in_water_um2_per_um3": {"400 to 700 nm": 17, "700 to 1350 nm": 5.1}, "mean_interband_ε2_from_800_to_2500_nm": 36}, "ground_state": {"method": "r²SCAN", "program": "dft", "energy_above_hull_meV_per_atom": 0, "magnetic_order": "none"}, "notes_on_the_results": {"notes": ["The free electrons' plasma energy is 4.75 eV (3.9 across c and 6.1 along c). The plasmon is given for light polarised along c, where the crystal conducts best. That polarisation's ε₁ first rises through zero at 5.27 eV, but with an ε₂ of 4.8 that is too damped to count as a plasmon. With such a loss a zero counts only if its width is under a fifth of its energy, and this one's width is 2.43 eV. The lowest zero that is sharp, or has little loss, is the plasmon at 13.46 eV.", "For light polarised along c, the ε₂ of the transitions between bands is already over 1 at 0.3 eV, the lowest energy that is looked at, so no onset is given. A clear window, in which it stays under 1 just above the plasmon, is looked for only where the plasmon lies under 5 eV.", "At 633 nm, depending on the polarisation, it reflects 54% across c and 58% along c, a contrast of 4 points.", "The absorption of a small sphere of it in water has no strong, clear peak between 0.5 and 5 eV, but rises to 81 μm² per μm³ by 5 eV. The sphere's plasmon needs ε₁ near −3.5 and a small ε₂.", "From 5.65 eV to 6.24 eV, ε₁ is negative for one polarisation and positive for another, and that is the widest of several such stretches. But to count as hyperbolic it has to be larger in size than ε₂ in both, and no such range is 0.05 eV wide. Within that stretch it comes nearest at 6.08 eV, where ε is −1.5 + 5.5i across c and 0.77 + 5.9i along c."]}, "run_times": {"this_property": ["r²SCAN single point with independent-particle optics (10 atoms, 300 k-points, 101 empty bands): 45 min on 4 vCPUs (AMD EPYC)."]}}